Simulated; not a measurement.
{"guest": "H", "face": "Pt(111)", "about": "H on the face and between the atoms under it. That bears on whether it gathers at the face of a growing film of Pt, or is buried in it.", "coverage": "5 H atoms in the cell, or 10.6 on each nm². One goes under the face while the others stay on their sites.", "method": "Plane-wave PAW DFT in VASP 6.6.1, with its usual datasets at 450 eV. rev-vdW-DF2 made the structures, from the proposals of the learned potential PET-MAD. RPBE, BEEF-vdW and r²SCAN+rVV10 are single points on those, with all lengths scaled to each one's own lattice. The face is an ideal one, in a small cell with no other defect, and energies are electronic unless they say otherwise. The slab is Pt42, 11.4 Å thick with its lowest 14 atoms held, in a cell of 0.47 nm² by 24.9 Å. Its k-mesh is 3×3 for structures and 5×5 for energies, which are extrapolated from a Gaussian smearing of 0.2 eV, and have a dipole correction. The slab's runs have no spin, and each state was tested for a magnet from one start in rev-vdW-DF2. Against rev-vdW-DF2's, lengths are +1.0% in RPBE, +1.1% in BEEF-vdW, -0.4% in r²SCAN+rVV10. A depth is measured from the surface that a ball of radius 4 Å traces as it rolls over the film's nuclei. An atom is on the face where that is negative, shallow down to 2.15 Å, and deep from there to 4.3 Å.", "search": "PET-MAD relaxed 64 layers on the lone atom's sites, and DFT 3 of them. The layer is the lowest whose atoms all stay apart and on the face. The atom that goes under is PET-MAD's most weakly bound, among those whose removal moves no other by over 0.9 Å, if there are any. PET-MAD relaxed 480 starts of that atom, on the face and under it, and found 66 minima that leave the other atoms on their sites. DFT relaxed the lowest few of each zone, and also started in up to three shallow holes where PET-MAD has no minimum. A zone's state is the lowest that ended there. Any structure in which whole planes of the film had slid was set aside, even if lower, since these values are for the unfaulted film. PET-MAD then tried 96 bands between near minima, and 48 pushes of the atom. A top is the highest saddle that DFT converged on the lowest route that was found between two states, and was followed down on both sides. A route may begin at any site on the face whose depth is less than −0.8 Å, since moves along the face are taken to be easier. A lower state or route may exist, and a hop this near the face needn't have the bulk's barrier.", "known_errors": ["Our check against measurements, mostly quoted ones, had only lone atoms in pure metals, with no halogen and only two on a lattice site. It added the interstitials' zero-point energies. For the deepest H's energy against the enthalpy of solution in the bulk, in 14 cases (H), rev-vdW-DF2 was off by a mean 0.11 eV (24% of their mean size), and by 21% in the changes between them, which met our mark. The first figure is 42% in RPBE, 52% in BEEF-vdW and 23% in r²SCAN+rVV10. For the face's state against the deepest, beside the enthalpy of segregation, in 15 cases (C, S, Si and H), rev-vdW-DF2 was off by a mean 0.29 eV (23% of their mean size), and by 56% in the changes between them, which missed our mark. The first figure is 25% in RPBE, 25% in BEEF-vdW and 30% in r²SCAN+rVV10. Those on a lattice site were off by 0.70 eV (50%) and 0.75 eV (79%), against measurements that we had marked beforehand as weak.", "For the barriers against measured ones, most of which are of diffusion in the bulk and were set beside the inner hop's, in 15 cases (C, H, N and O), rev-vdW-DF2 was off by a mean 0.24 eV (18% of their mean size), and by 34% in the changes between them, which missed our mark. The first figure is 17% in RPBE, 19% in BEEF-vdW and 19% in r²SCAN+rVV10.", "In random samples, the differences between a case's states and tops moved by a mean 0.01 eV (1% of their mean size) and at most 0.10 eV, in 174 cases, with two more k-points each way in rev-vdW-DF2. Lone atoms' formation energies then moved by a mean 0.01 eV (1% of their mean size) and at most 0.14 eV, in 171 cases. The Bader charges' grid wasn't tested.", "Our DFT code, a second code with its own datasets, differed on the energies between states and tops by a mean 0.02 eV (1% of their mean size) and at most 0.14 eV, in 122 cases, and in r²SCAN+rVV10 by a mean 0.02 eV (1% of their mean size) and at most 0.15 eV, in 122 cases. It didn't repeat the formation energies.", "On lattice sites, a larger slab moved those differences in rev-vdW-DF2 by a mean 0.11 eV (13% of their mean size) and at most 0.53 eV, in 18 cases, and the formation energies by a mean 0.09 eV (5% of their mean size) and at most 0.59 eV, in 20 cases.", "Between the atoms, a larger slab moved those differences in rev-vdW-DF2 by a mean 0.08 eV (4% of their mean size) and at most 0.37 eV, in 9 cases, and the formation energies by a mean 0.05 eV (4% of their mean size) and at most 0.20 eV, in 9 cases.", "With three times the starts, on the same potential, 1 of 119 states and 1 of 15 tops were new or over 0.05 eV lower."], "states": {"on the face": {"mean_formation_energy_eV": {"from": "½ H2, in the gas", "rev-vdW-DF2": -0.43, "RPBE": -0.3, "BEEF-vdW": -0.23, "r²SCAN+rVV10": -0.54, "range": "0.31 eV, 83% of their mean size", "signs": "agree"}, "in_rev-vdW-DF2": {"depth_Å": -1.57, "height_over_the_clean_face's_outermost_atoms_Å": 1.64, "nearest_neighbours_Å": {"Pt": [1.57]}, "nearest_other_guest_Å": 3.3, "bader_charge_e": 0.04, "largest_move_of_a_film_atom_Å": 0.08, "strain_energy_of_the_film_without_its_guests_on_the_structures_mesh_eV": 0.08, "wavenumbers_cm-1": "393 444 2195", "it_and_its_neighbours_Å": "H 0.00 0.00 1.64; Pt 0.00 0.01 0.08; H 2.11 2.47 0.97; H 3.69 -2.13 0.97; H -3.20 0.61 0.97; H 1.07 -3.05 0.97"}}, "shallow": {"energy_over_that_on_the_face_eV": {"rev-vdW-DF2": 0.75, "RPBE": 0.66, "BEEF-vdW": 0.7, "r²SCAN+rVV10": 0.77, "range": "0.11 eV, 15% of their mean size", "signs": "agree"}, "in_rev-vdW-DF2": {"depth_Å": 1.52, "height_over_the_clean_face's_outermost_atoms_Å": -1.34, "nearest_neighbours_Å": {"Pt": [1.76, 1.85, 1.92, 1.93]}, "nearest_other_guest_Å": 2.94, "bader_charge_e": 0.03, "largest_move_of_a_film_atom_Å": 0.43, "strain_energy_of_the_film_without_its_guests_on_the_structures_mesh_eV": 0.52, "wavenumbers_cm-1": "503 617 1050", "it_and_its_neighbours_Å": "H 0.00 0.00 -1.34; Pt -0.13 -0.11 0.41; Pt 1.04 1.20 -2.29; Pt 0.48 -1.61 -2.28; Pt -1.66 0.27 -2.29; H -0.61 1.56 1.08; H 1.00 -3.12 0.99; H 1.60 -0.38 1.09; H 2.04 2.38 1.00"}}, "deep": {"energy_over_that_on_the_face_eV": {"rev-vdW-DF2": 0.91, "RPBE": 0.81, "BEEF-vdW": 0.82, "r²SCAN+rVV10": 0.92, "range": "0.11 eV, 13% of their mean size", "signs": "agree"}, "in_rev-vdW-DF2": {"depth_Å": 2.65, "height_over_the_clean_face's_outermost_atoms_Å": -2.84, "nearest_neighbours_Å": {"Pt": [1.81, 1.81, 1.81, 1.82]}, "nearest_other_guest_Å": 3.86, "bader_charge_e": -0.01, "largest_move_of_a_film_atom_Å": 0.15, "strain_energy_of_the_film_without_its_guests_on_the_structures_mesh_eV": 0.43, "wavenumbers_cm-1": "927 931 945", "it_and_its_neighbours_Å": "H 0.00 0.00 -2.84; Pt 1.67 -0.32 -2.21; Pt -1.11 -1.29 -2.21; Pt -0.56 1.61 -2.21; Pt 0.00 0.00 -4.66; H 2.10 -1.82 1.04; H 0.00 0.00 1.02; H 0.52 2.73 1.04; H -2.62 -0.91 1.04"}}}, "barriers": {"rates": "By transition-state theory for one atom, at kT/h over the highest in free energy of the top and the two states, with no tunnelling or count of equivalent paths. Only that atom vibrates, harmonically and as in rev-vdW-DF2, with modes under 50 cm⁻¹ raised to that. At a top it has the two modes across its own motion.", "°C": [200, 300, 400], "from the face to the shallow state": {"route": "PET-MAD's route has 4 saddles, of which DFT tried the highest 4. DFT tried the tops of 3 routes.", "inward": {"barrier_eV": {"rev-vdW-DF2": 0.87, "RPBE": 0.8, "BEEF-vdW": 0.82, "r²SCAN+rVV10": 0.93, "range": "0.13 eV, 15% of their mean size"}, "rev-vdW-DF2_zero_point_change_to_the_top_eV": -0.06, "rev-vdW-DF2_prefactor_at_300_°C_per_s": "6.7e+12", "log10_rate_constant_per_s": {"rev-vdW-DF2": [4.1, 5.7, 6.8], "RPBE": [4.9, 6.3, 7.3], "BEEF-vdW": [4.7, 6.1, 7.2], "r²SCAN+rVV10": [3.6, 5.2, 6.4], "range": [1.3, 1.1, 0.9]}}, "outward": {"barrier_eV": {"rev-vdW-DF2": 0.13, "RPBE": 0.14, "BEEF-vdW": 0.12, "r²SCAN+rVV10": 0.16, "range": "0.04 eV, 29% of their mean size"}, "rev-vdW-DF2_zero_point_change_to_the_top_eV": -0.01, "rev-vdW-DF2_prefactor_at_300_°C_per_s": "8.4e+12", "log10_rate_constant_per_s": {"rev-vdW-DF2": [11.6, 11.9, 12.0], "RPBE": [11.5, 11.8, 12.0], "BEEF-vdW": [11.6, 11.9, 12.1], "r²SCAN+rVV10": [11.3, 11.6, 11.8], "range": [0.3, 0.3, 0.3]}}, "top_in_rev-vdW-DF2": {"depth_Å": 0.92, "height_over_the_clean_face's_outermost_atoms_Å": -0.91, "nearest_neighbours_Å": {"Pt": [1.7, 1.71]}, "nearest_other_guest_Å": 2.28, "bader_charge_e": 0.07, "largest_move_of_a_film_atom_Å": 0.45, "strain_energy_of_the_film_without_its_guests_on_the_structures_mesh_eV": 0.56, "wavenumbers_cm-1": "570 1489", "it_and_its_neighbours_Å": "H 0.00 0.00 -0.91; Pt -0.29 -1.02 0.41; Pt 0.93 0.27 -2.33; H -0.76 0.62 1.14; H -2.85 2.38 1.01; H 1.46 -1.24 1.05; H 1.70 2.10 1.24"}, "minima_on_its_two_sides_in_rev-vdW-DF2": {"outer": {"is": "shallow", "depth_Å": 0.34, "eV_against_the_top_on_the_structures_mesh": -0.12}, "inner": {"is": "shallow", "depth_Å": 1.51, "eV_against_the_top_on_the_structures_mesh": -0.12}}}, "from the shallow state to the deep state": {"route": "PET-MAD's route has 4 saddles, of which DFT tried the highest 4. DFT tried the tops of 2 routes.", "inward": {"barrier_eV": {"rev-vdW-DF2": 0.24, "RPBE": 0.21, "BEEF-vdW": 0.19, "r²SCAN+rVV10": 0.23, "range": "0.05 eV, 23% of their mean size"}, "rev-vdW-DF2_zero_point_change_to_the_top_eV": 0.03, "rev-vdW-DF2_prefactor_at_300_°C_per_s": "6.7e+12", "log10_rate_constant_per_s": {"rev-vdW-DF2": [9.9, 10.5, 10.8], "RPBE": [10.3, 10.7, 11.1], "BEEF-vdW": [10.5, 10.9, 11.2], "r²SCAN+rVV10": [10.1, 10.6, 10.9], "range": [0.6, 0.4, 0.4]}}, "outward": {"barrier_eV": {"rev-vdW-DF2": 0.07, "RPBE": 0.06, "BEEF-vdW": 0.06, "r²SCAN+rVV10": 0.07, "range": "0.01 eV, of values near zero"}, "rev-vdW-DF2_zero_point_change_to_the_top_eV": -0.01, "rev-vdW-DF2_prefactor_at_300_°C_per_s": "9.5e+12", "log10_rate_constant_per_s": {"rev-vdW-DF2": [12.3, 12.4, 12.5], "RPBE": [12.3, 12.5, 12.6], "BEEF-vdW": [12.4, 12.5, 12.6], "r²SCAN+rVV10": [12.2, 12.4, 12.5], "range": [0.2, 0.1, 0.1]}}, "top_in_rev-vdW-DF2": {"depth_Å": 2.08, "height_over_the_clean_face's_outermost_atoms_Å": -2.29, "nearest_neighbours_Å": {"Pt": [1.73, 1.73, 1.73]}, "nearest_other_guest_Å": 3.3, "bader_charge_e": 0.0, "largest_move_of_a_film_atom_Å": 0.13, "strain_energy_of_the_film_without_its_guests_on_the_structures_mesh_eV": 0.46, "wavenumbers_cm-1": "1337 1346", "it_and_its_neighbours_Å": "H 0.00 0.00 -2.29; Pt -1.13 -1.31 -2.26; Pt 1.70 -0.32 -2.26; Pt -0.57 1.64 -2.26; H 2.09 -1.81 1.02; H 0.00 0.00 1.01; H 0.52 2.72 1.03; H -2.61 -0.91 1.03"}, "minima_on_its_two_sides_in_rev-vdW-DF2": {"outer": {"is": "shallow", "depth_Å": 1.42, "eV_against_the_top_on_the_structures_mesh": -0.11}, "inner": {"is": "deep", "depth_Å": 2.66, "eV_against_the_top_on_the_structures_mesh": -0.08}}}}, "run_times": ["rev-vdW-DF2 single points on a crystal at several volumes in VASP (1 atoms): 353 s on 16 vCPUs (Intel Xeon).", "RPBE single points on a crystal at several volumes in VASP (1 atoms): 21 s on 16 vCPUs (AMD EPYC).", "BEEF-vdW single points on a crystal at several volumes in VASP (1 atoms): 467 s on 16 vCPUs (AMD EPYC).", "r²SCAN+rVV10 single points on a crystal at several volumes in VASP (1 atoms): 132 s on 16 vCPUs (AMD EPYC).", "a search with the learned potential PET-MAD, 9 runs (42 to 47 atoms): 12 to 1,991 s each on 16 vCPUs (AMD EPYC, Intel Xeon).", "rev-vdW-DF2 relaxation of a slab in VASP, with the learned potential PET-MAD choosing the steps, 19 runs (42 to 47 atoms): 363 to 1,638 s each on 16 vCPUs (AMD EPYC, Intel Xeon).", "rev-vdW-DF2 single point on a slab in VASP, with Bader's charges by critic2, 10 runs (42 to 47 atoms): 325 to 1,068 s each on 16 vCPUs (AMD EPYC, Intel Xeon).", "RPBE, BEEF-vdW and r²SCAN+rVV10 single points on a slab in VASP, 6 runs (42 to 47 atoms): 2,412 to 3,864 s each on 16 vCPUs (AMD EPYC, Intel Xeon).", "rev-vdW-DF2 test for spin in VASP (42 atoms): 726 s on 16 vCPUs (Intel Xeon).", "rev-vdW-DF2 test for spin, force constants of a guest, and single point without it in VASP, 5 runs (47 atoms): 1,187 to 3,355 s each on 16 vCPUs (AMD EPYC).", "rev-vdW-DF2 search for a saddle in VASP, with the learned potential PET-MAD choosing the steps, 11 runs (47 atoms): 603 to 1,133 s each on 16 vCPUs (AMD EPYC, Intel Xeon).", "rev-vdW-DF2 relaxations from a saddle's two sides in VASP, with the learned potential PET-MAD choosing the steps, 2 runs (47 atoms): 670 to 1,302 s each on 16 vCPUs (AMD EPYC, Intel Xeon).", "rev-vdW-DF2 relaxation of a molecule, and its single points in four functionals, in VASP (2 atoms): 132 s on 16 vCPUs (AMD EPYC)."]}